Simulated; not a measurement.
{"material": "In(101) on ZrC(110) (rock salt structure)", "family": "metal films on conducting carbides and nitrides", "design": {"metal": "In(101)", "substrate": "ZrC(110)"}, "interface": "In(101) on ZrC(110) (rock salt structure)", "metal_structure": "body-centred tetragonal", "model": "A clean film on a clean face, at 0 K. It is strained to a common cell with at least six of its atoms to a layer, and never to a smaller one or a multiple of that, even where the two lattices match, so it usually meets the face at many different sites. The work of adhesion is the work to part them, or twice the metal's surface energy if that is less. The contact angle follows from it by the Young–Dupré equation.", "method": "r²SCAN+rVV10 with PAW, in the DFT code. The learned potential PET-MAD searched for the face's reconstruction and the film's placing, and DFT relaxed the lowest that it found, with the ceramic's lower half held and the film's outer layers rigid. There is no dipole correction. The film was laid on two reconstructions. The first is from a search of the face's smallest cell, and the second is the lowest that fits this cell from further searches, of larger cells too. The work is counted from the more stable interface, which is the first, to the lower of the two bare slabs and of the two free films. The structures, the distances and the work before the sides relax are that interface's. The ceramic's surface energy is that of the lowest reconstruction that PET-MAD found in short searches of the face's smallest cell and of larger ones, by r²SCAN+rVV10, with its own PAW datasets and a smooth cutoff centred on 390 eV. It was relaxed on the slab's top, and the underside's share was taken off, so that the value is for a slab with it on both faces. A longer search might lower it. Each material's crystal, the ceramic's surface energy and the metal's were calculated once beforehand, and aren't among this design's timed runs. The crystals are from the DFT code, and a surface energy whose method isn't given above is from the DFT code.", "check_against_measurements": {"summary": "The work of adhesion was compared with published wetting, mostly read at second hand (Samsonov 1980, Xiao 1996, Nicholas 1998, Frage 2002, and others). Nearly all is of liquid drops, whose works were divided by 0.78, the median ratio of the liquids' measured tensions to the calculated surface energies. Only six pairs on these crystals were scored, too few for a verdict. Changes between Ag, Cu, Co and Ni on TiN were 0.89 J/m² off, against 1.68 for predicting none. The one change of substrate was 2.7 J/m² off, against a single doubtful angle for Co on ZrN, so the least change is supported only for a change of metal. On TiN and TiC, Ag, Cu, Co and Sn came out 0.5 to 1.2 J/m² too high. Pairs that reacted in the laboratory or were disputed were left out, though some are allowed here, such as Co on TiC. The angle was not scored, and the height is unchecked. Those six are all on the rock salt structure. Two that were found later, Cu on Mo₂C and Ag on Ti₂SnC, were missed by 0.1 and 0.2 J/m². The second was calculated to wet fully, so its value is just twice silver's surface energy. The other structures are unchecked, as are films of Sb, Bi and compounds.", "properties": {"work of adhesion": {"bar": "missed, with an error in a change of 1.30 J/m² where at most 0.45 was allowed, on 4 independent changes where 8 were needed", "least_change_taken_as_resolved": "1.5 J/m²"}}}, "caution": "Some of these results are doubtful; see the notes after them.", "work_of_adhesion_J_per_m2": 1.03, "work_to_part_J_per_m2": 2.38, "work_to_part_before_sides_relax_J_per_m2": 3.23, "work_to_part_by_PET_MAD_J_per_m2": null, "given_back_as_sides_relax_J_per_m2": null, "contact_angle_degrees": 0, "metal_surface_energy_J_per_m2": 0.52, "ceramic_surface_energy_mean_of_both_faces_J_per_m2": 3.29, "first_layer_above_highest_ceramic_atom_angstrom": 2.15, "first_layer_to_nearest_ceramic_atom": {"In–Zr": {"least_angstrom": 3.14, "mean_angstrom": 3.23, "film_atoms": 10, "film_atoms_near_the_least": 10, "near_means_within_angstrom": 0.35}, "In–C": {"least_angstrom": 2.29, "mean_angstrom": 2.97, "film_atoms": 10, "film_atoms_near_the_least": 6, "near_means_within_angstrom": 0.35}}, "in_the_top_angstrom_of_a_cell_of_the_bare_face": "1 C and 1 Zr, for the reconstruction under the film", "area_angstrom2": 93.8, "film_principal_strains": [0.0093, -0.0212], "angle_as_laid_between_film_shortest_in_plane_bond_and_face_shortest_repeat_degrees": 35.3, "k_mesh": [5, 2, 1], "structure_relaxed_by_PET_MAD": {"cell_angstrom": [[3.326, 4.703, 0.0], [-13.302, 9.406, 0.0], [0.0, 0.0, 28.224]], "elements": ["Zr", "Zr", "Zr", "Zr", "Zr", "Zr", "C", "C", "C", "C", "C", "C", "Zr", "Zr", "Zr", "Zr", "Zr", "Zr", "C", "C", "C", "C", "C", "C", "Zr", "Zr", "Zr", "Zr", "Zr", "Zr", "C", "C", "C", "C", "C", "C", "Zr", "Zr", "Zr", "Zr", "Zr", "Zr", "C", "C", "C", "C", "C", "C", "Zr", "Zr", "Zr", "Zr", "Zr", "Zr", "C", "C", "C", "C", "C", "C", "In", "In", "In", "In", "In", "In", "In", "In", "In", "In", "In", "In", "In", "In", "In", "In", "In", "In", "In", "In", "In", "In", "In", "In", "In", "In", "In", "In", "In", "In", "In", "In", "In", "In", "In", "In", "In", "In", "In", "In"], "positions_angstrom": [[-8.311, 11.759, 5.546], [-4.986, 7.056, 5.546], [-8.311, 7.056, 5.546], [-1.66, 7.056, 5.546], [-11.637, 11.759, 5.546], [-1.66, 2.353, 5.546], [-8.315, 9.406, 5.5], [-4.989, 4.703, 5.5], [-4.989, 9.406, 5.5], [-1.664, 4.703, 5.5], [-11.64, 9.406, 5.5], [1.662, 4.703, 5.5], [-9.976, 9.407, 7.051], [-6.65, 4.704, 7.051], [-6.65, 9.407, 7.051], [-3.324, 4.704, 7.051], [-13.301, 9.407, 7.051], [0.001, 4.704, 7.051], [-9.975, 11.759, 7.003], [-6.65, 7.056, 7.003], [-9.975, 7.056, 7.003], [-3.324, 7.056, 7.003], [0.001, 2.353, 7.003], [-3.324, 2.353, 7.003], [-8.314, 11.758, 8.739], [-4.988, 7.054, 8.739], [-8.314, 7.054, 8.739], [-1.663, 7.054, 8.739], [1.663, 2.352, 8.739], [-1.663, 2.352, 8.739], [-8.314, 9.406, 8.739], [-4.988, 4.703, 8.739], [-4.988, 9.406, 8.739], [-1.663, 4.703, 8.739], [-11.639, 9.406, 8.739], [1.663, 4.703, 8.739], [-9.983, 9.41, 10.403], [-6.651, 4.702, 10.401], [-6.653, 9.406, 10.397], [-3.325, 4.702, 10.398], [-0.003, -0.001, 10.4], [0.002, 4.7, 10.409], [-9.986, 11.757, 10.478], [-6.637, 7.05, 10.468], [-9.985, 7.053, 10.468], [-3.338, 7.053, 10.471], [0.01, 2.346, 10.479], [-3.319, 2.348, 10.472], [-8.324, 11.749, 11.986], [-4.988, 7.056, 11.967], [-8.321, 7.06, 11.972], [-1.662, 7.05, 11.982], [-11.642, 11.758, 11.999], [-1.657, 2.361, 11.993], [-8.303, 9.422, 12.014], [-4.987, 4.724, 12.023], [-4.989, 9.377, 12.018], [-1.668, 4.684, 12.009], [-11.624, 9.398, 12.007], [1.648, 4.701, 12.016], [-9.97, 14.104, 13.563], [-9.854, 16.552, 15.004], [-15.675, 16.417, 15.047], [-10.006, 19.058, 13.639], [-16.631, 18.82, 13.614], [-13.307, 18.69, 13.616], [-19.938, 18.958, 13.635], [-17.753, 21.21, 15.004], [-10.162, 11.67, 15.015], [-19.938, 23.3, 13.623], [-11.64, 13.124, 17.411], [-8.673, 14.49, 17.285], [-14.303, 14.94, 17.366], [-11.583, 16.429, 17.362], [-17.294, 16.861, 17.484], [-13.843, 18.392, 16.636], [-19.551, 18.815, 16.712], [-16.543, 19.898, 17.423], [-21.951, 20.528, 17.398], [-19.306, 22.104, 17.391], [-10.803, 14.523, 20.024], [-7.81, 15.934, 20.024], [-13.463, 16.404, 20.024], [-10.47, 17.815, 20.024], [-16.124, 18.286, 20.024], [-13.131, 19.697, 20.024], [-18.784, 20.167, 20.024], [-15.791, 21.578, 20.024], [-21.444, 22.048, 20.024], [-18.452, 23.459, 20.024], [-12.795, 14.528, 22.724], [-9.802, 15.939, 22.724], [-15.456, 16.409, 22.724], [-12.462, 17.82, 22.724], [-18.116, 18.29, 22.724], [-15.123, 19.701, 22.724], [-20.776, 20.171, 22.724], [-17.783, 21.582, 22.724], [-10.135, 12.647, 22.724], [-20.444, 23.464, 22.724]]}, "structure_relaxed_by_DFT": {"cell_angstrom": [[3.326, 4.703, 0.0], [-13.302, 9.406, 0.0], [0.0, 0.0, 28.224]], "elements": ["Zr", "Zr", "Zr", "Zr", "Zr", "Zr", "C", "C", "C", "C", "C", "C", "Zr", "Zr", "Zr", "Zr", "Zr", "Zr", "C", "C", "C", "C", "C", "C", "Zr", "Zr", "Zr", "Zr", "Zr", "Zr", "C", "C", "C", "C", "C", "C", "Zr", "Zr", "Zr", "Zr", "Zr", "Zr", "C", "C", "C", "C", "C", "C", "Zr", "Zr", "Zr", "Zr", "Zr", "Zr", "C", "C", "C", "C", "C", "C", "In", "In", "In", "In", "In", "In", "In", "In", "In", "In", "In", "In", "In", "In", "In", "In", "In", "In", "In", "In", "In", "In", "In", "In", "In", "In", "In", "In", "In", "In", "In", "In", "In", "In", "In", "In", "In", "In", "In", "In"], "positions_angstrom": [[-8.311, 11.759, 5.546], [-4.986, 7.056, 5.546], [-8.311, 7.056, 5.546], [-1.66, 7.056, 5.546], [-11.637, 11.759, 5.546], [-1.66, 2.353, 5.546], [-8.315, 9.406, 5.5], [-4.989, 4.703, 5.5], [-4.989, 9.406, 5.5], [-1.664, 4.703, 5.5], [-11.64, 9.406, 5.5], [1.662, 4.703, 5.5], [-9.976, 9.407, 7.051], [-6.65, 4.704, 7.051], [-6.65, 9.407, 7.051], [-3.324, 4.704, 7.051], [-13.301, 9.407, 7.051], [0.001, 4.704, 7.051], [-9.975, 11.759, 7.003], [-6.65, 7.056, 7.003], [-9.975, 7.056, 7.003], [-3.324, 7.056, 7.003], [0.001, 2.353, 7.003], [-3.324, 2.353, 7.003], [-8.314, 11.758, 8.739], [-4.988, 7.054, 8.739], [-8.314, 7.054, 8.739], [-1.663, 7.054, 8.739], [1.663, 2.352, 8.739], [-1.663, 2.352, 8.739], [-8.314, 9.406, 8.739], [-4.988, 4.703, 8.739], [-4.988, 9.406, 8.739], [-1.663, 4.703, 8.739], [-11.639, 9.406, 8.739], [1.663, 4.703, 8.739], [-9.982, 9.41, 10.386], [-6.648, 4.705, 10.379], [-6.65, 9.405, 10.377], [-3.322, 4.708, 10.377], [0.0, 0.002, 10.376], [0.007, 4.7, 10.39], [-9.975, 11.759, 10.457], [-6.634, 7.054, 10.453], [-9.985, 7.055, 10.451], [-3.335, 7.058, 10.453], [0.001, 2.353, 10.46], [-3.318, 2.354, 10.454], [-8.32, 11.752, 11.961], [-4.982, 7.059, 11.961], [-8.31, 7.064, 11.95], [-1.659, 7.05, 11.959], [-11.637, 11.76, 11.979], [-1.657, 2.361, 11.965], [-8.302, 9.418, 12.017], [-4.981, 4.725, 12.032], [-4.985, 9.386, 12.031], [-1.661, 4.701, 12.008], [-11.627, 9.411, 12.008], [1.653, 4.704, 12.017], [-9.968, 14.122, 13.572], [-9.857, 16.591, 15.026], [-15.834, 16.41, 15.091], [-9.999, 19.089, 13.657], [-16.614, 18.825, 13.617], [-13.287, 18.655, 13.605], [-19.936, 18.998, 13.624], [-17.612, 21.238, 15.019], [-10.138, 11.642, 14.971], [-19.934, 23.248, 13.636], [-11.6, 13.145, 17.351], [-8.616, 14.453, 17.161], [-14.281, 14.881, 17.254], [-11.588, 16.388, 17.363], [-17.538, 16.741, 17.444], [-13.808, 18.353, 16.544], [-19.595, 18.918, 16.669], [-16.59, 19.623, 17.315], [-22.006, 20.567, 17.393], [-19.31, 22.114, 17.319], [-10.809, 14.517, 19.992], [-7.816, 15.928, 19.992], [-13.469, 16.398, 19.992], [-10.476, 17.809, 19.992], [-16.129, 18.28, 19.992], [-13.136, 19.69, 19.992], [-18.79, 20.161, 19.992], [-15.797, 21.572, 19.992], [-21.45, 22.042, 19.992], [-18.457, 23.453, 19.992], [-12.801, 14.522, 22.691], [-9.808, 15.932, 22.691], [-15.461, 16.403, 22.691], [-12.468, 17.814, 22.691], [-18.122, 18.284, 22.691], [-15.129, 19.695, 22.691], [-20.782, 20.165, 22.691], [-17.789, 21.576, 22.691], [-10.14, 12.64, 22.691], [-20.449, 23.457, 22.691]]}, "work_of_adhesion_is_capped": "The calculated work to part is larger than the metal's own work of cohesion, so the work of adhesion is the latter. The work to part is the interface's, and a margin of under about 0.1 J/m² doesn't settle which would break first.", "notes_on_the_results": {"warnings": ["The first layer's atoms have moved sideways against one another by 1.3 Å in rms, so that layer has turned or rearranged under the rest of the film, and the results are for that structure.", "The film lies on a reconstruction that, when bare, is 0.41 J/m² above the other. The work to part assumes that the face has time to rebuild as it's bared, and would be 2.80 J/m² if it hadn't. A film that is laid cold may stay on the lower reconstruction, where it takes 1.82 J/m² to part.", "The lowest reconstruction that was found lies 0.04 J/m² below the bare slab to which the work to part is counted, but doesn't fit this cell. So the work may be up to that much too high. The searches were short, so there may be lower ones."], "why_null": "work_to_part_by_PET_MAD_J_per_m2 and given_back_as_sides_relax_J_per_m2 weren't calculated for the slabs that give the work to part."}, "run_times": ["search of a film's placings with PET-MAD (100 atoms): 186 s on 16 vCPUs (AMD EPYC).", "r²SCAN+rVV10 relaxation of a slab, 5 runs (40 to 100 atoms): 32 to 525 s each on 16 vCPUs (AMD EPYC, Intel Xeon).", "r²SCAN+rVV10 single point of a bare slab, 2 runs (60 atoms): 22 to 38 s each on 16 vCPUs (AMD EPYC, Intel Xeon).", "r²SCAN+rVV10 single point of a bare film in the DFT code, 2 runs (40 atoms): 20 to 36 s each on 16 vCPUs (Intel Xeon).", "r²SCAN+rVV10 single point of a joined cell, 2 runs (100 atoms): 36 to 39 s each on 16 vCPUs (AMD EPYC).", "search of a film's placings with PET-MAD (100 atoms): 120 s on 16 vCPUs (AMD EPYC).", "r²SCAN+rVV10 relaxation of a joined cell (100 atoms): 238 s on 16 vCPUs (AMD EPYC).", "r²SCAN+rVV10 relaxation of a bare slab, 2 runs (60 atoms): 52 to 256 s each on 16 vCPUs (AMD EPYC, Intel Xeon).", "r²SCAN+rVV10 relaxation of a bare film in the DFT code, 3 runs (40 atoms): 42 to 387 s each on 16 vCPUs (AMD EPYC, Intel Xeon)."]}